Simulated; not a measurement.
{"step": "H2O2* → OOH* + H*", "covered_by": "(Cp)*, 3 in the cell, or 1.9 a nm²", "abbreviations": {"Cp": "cyclopentadienyl, C5H5"}, "face": "Rh(111)", "about": "Part of a network of reactions for the thermal atomic layer deposition of Rh on itself. The slab was cut from the crystal at rev-vdW-DF2's lattice (a = 3.811 Å), and is 6.6 Å thick, with its lowest 50% of atoms held. In rev-vdW-DF2's tests of this slab with Cl, CO and an adatom, a finer k-mesh than the energies' moved an energy of adsorption by up to 0.01 eV (0.6%), a wider cell (where the site was the same) by 0.04 eV (2.1%), and more held layers by 0.06 eV (3.0%), where the percentages are of those energies' mean size. The clean slab has no moment in rev-vdW-DF2, but r²SCAN+rVV10 has a magnetic state that is 3 meV an atom lower, which isn't used.", "method": "Plane-wave PAW DFT in our DFT code. rev-vdW-DF2 made the structures and vibrations, from starts that learned potentials proposed, and r²SCAN+rVV10, optB88-vdW and RPBE are single points on those structures. optB88-vdW is close kin to rev-vdW-DF2, so their agreement shows little. RPBE has no dispersion, so it binds large fragments too weakly, to the slab and to each other. A star marks what is adsorbed. Energies are electronic, with no zero-point energy unless they say so. PET-MAD ran with D3 dispersion. The slab is Rh100, with its lowest 50 atoms held, in a cell of 1.57 nm² by 22.5 Å, with a dipole correction. Its k-mesh is 2×2 shifted for structures and 3×3 for energies, which are extrapolated from a Gaussian smearing of 0.2 eV. Each energy had a search for lower electronic states. rev-vdW-DF2's also tested for a magnet, and the other methods have spin only where it found one. In a bond or a structure the slab's atoms are marked (s) and the layer's (l), and z is from the slab's highest atom under the layer alone. Atoms count as bonded within 1.22 times the sum of their covalent radii plus 0.1 Å, and hollows of different stacking aren't told apart. Wavenumbers are with the slab held still, so by the reduced mass the stretch of a bond to one of its atoms is too low, by up to about half where that atom is much the lighter. The layer is held still too, so the stretch of a heavy atom's bond to one of its light atoms can be several times too low. The layer's copies are spectators, and whatever the equation names is added to them. Every structure has that same count, which stay whole on the slab but are arranged anew, and its energy is taken against the layer alone, as its own search arranged it, which needn't be the lowest way. What is added can squeeze the spectators into the rest of a small cell, which can cost more than on a wide face at this coverage. Only a metal atom that is added, bare or in a complex, may bond to spectators, and not if one of its ligands is their like. Any other bond to one counts as another species, and so as another step. Whether such a layer would form, or last at a process's temperature, isn't tested here. Each reactant and product is at its lowest found, in a cell of its own with the whole layer.", "the_layer_alone_in_rev-vdW-DF2": {"copies_by_their_bonds": {"C to 1 Rh (×5)": 3}}, "search": "The learned potential PET-MAD began 18 scans and 40 guesses with the bonds half made, tried tops in 64 further arrangements of the spectators, and refined the lowest. DFT tried 3 of its lowest paths, and a lower one may exist. Moves between sites, of the spectators too, are taken to be faster than the step.", "known_errors": ["Against 15 barriers of small molecules on Ru, Rh, Ir and NiAl, derived from measurements (three are those of functionals that match molecular beams, one of them RPBE), the mean absolute error was 0.41 eV (46% of the mean size) in rev-vdW-DF2, 0.50 (55%) in r²SCAN+rVV10, 0.35 (39%) in optB88-vdW and 0.16 (18%) in RPBE. On average rev-vdW-DF2 put the 7 from the gas 0.56 eV (77%) too low, the 5 splittings on the surface 0.29 eV (31%) too low and the 3 recombinations 0.28 eV (22%) too high. In rev-vdW-DF2, 29 differences between them of over 0.2 eV (0.87 on average) were 58% off, and 86% had the right sign. So rev-vdW-DF2 missed our pass mark (0.2 eV and 25%, with differences under 50% off and 85% right in sign). RPBE met it. Trends between faces are barely tested. No measured case had a halogen, a precursor or a large ligand, or was on Mo or a silicide.", "That check is of clean faces. Among spectators only two values were checked, water's binding among O on Ru and CO's barrier to burning among O on Rh (with 0.44 of a layer, against the measured 0.5), and the mean absolute error was 0.18 eV (20% of the mean size) in rev-vdW-DF2, 0.33 (37%) in r²SCAN+rVV10, 0.18 (21%) in optB88-vdW and 0.27 (30%) in RPBE. These are too few for a pass.", "A lower arrangement may exist. A fragment that is no step's reactant has seldom had such a start.", "Of 161 random states and tops on covered faces, a search twice as long from another seed found one lower by over 0.1 eV for 29 (18%), by 1.12 eV at most, and only a higher one for 25. It found one for 1 of the 2 that had none.", "In 14 random cases with no spin in the narrower cells, VASP's r²SCAN+rVV10 gave the saddles' heights over their two ends within 0.008 eV of this program's on average (1.0% of their mean size), and 0.04 eV at worst."], "outcome": "The top is a saddle that was converged on DFT's forces, with a negative curvature along its mode. DFT relaxations from its two sides gave the structures before and after it. Those could stop at 0.05 eV/Å, so either may be a shelf and no true minimum.", "top_above_the_reactants_eV": {"covered": {"rev-vdW-DF2": 0.54, "r²SCAN+rVV10": 0.58, "optB88-vdW": 0.56, "RPBE": 0.61, "range": "0.07 eV, 12% of their mean size (0.04 eV without RPBE)"}}, "top_above_the_free_molecule_eV": {"covered": {"rev-vdW-DF2": -0.18, "r²SCAN+rVV10": -0.27, "optB88-vdW": -0.2, "RPBE": 0.56, "range": "0.83 eV, 274% of their mean size (0.09 eV without RPBE)", "signs": "differ, but only by RPBE's"}}, "rates": {"about": "By transition-state theory, at kT/h over the highest in free energy of the top and the two sides, with no tunnelling, diffusion or count of equivalent paths. Where two fragments meet, a constant is per site, and is to be multiplied by both coverages. The adsorbate's atoms vibrate harmonically on a rigid slab, with imaginary modes and those under 50 cm⁻¹ raised to that, which understates the entropy of what is loosely bound. They leave out the layer's own vibrations and the entropy of its arrangements. The products apart have no energy here, so no rise to them is counted.", "°C": [200, 300, 400], "forward": {"rev-vdW-DF2_zero_point_change_to_the_top_eV": -0.2, "rev-vdW-DF2_prefactor_over_the_top_at_300_°C_per_s": "4.4e+12", "log10_rate_constant_per_s": {"rev-vdW-DF2": [8.9, 9.6, 10.1], "r²SCAN+rVV10": [8.5, 9.3, 9.8], "optB88-vdW": [8.7, 9.5, 10.0], "RPBE": [8.2, 9.0, 9.6], "range": [0.7, 0.6, 0.5], "range_without_RPBE": [0.4, 0.3, 0.3]}}, "from_the_gas": {"about": "Of an ideal gas that is trapped at every collision, and then either leaves or takes this step, on 15 sites a nm². It assumes a free way to where the path begins, which may be a ready hole in the layer, so the real chance may be orders of magnitude lower.", "collisions_per_site_and_s_at_10_Pa": [14000.0, 13000.0, 12000.0], "log10_chance_per_collision_if_the_way_in_is_free": {"rev-vdW-DF2": [-0.1, -0.3, -0.6], "r²SCAN+rVV10": [0.0, -0.1, -0.2], "optB88-vdW": [-0.1, -0.2, -0.4], "RPBE": [-7.5, -6.6, -6.0], "range": [7.5, 6.5, 5.8], "range_without_RPBE": [0.1, 0.2, 0.4]}}}, "in_rev-vdW-DF2": {"apart": {"H2O2*": "O to 1 Rh", "H*": "H to 3 Rh"}, "along_the_path": {"before": {"eV_against_the_top_on_the_structures_mesh": -0.52, "parting_O3–H4_Å": 0.99, "bonded": "O to 1 Rh"}, "top": {"eV_against_the_top_on_the_structures_mesh": 0.0, "parting_O3–H4_Å": 1.48, "bonded": "O to 1 Rh; H to 1 Rh"}, "after": {"eV_against_the_top_on_the_structures_mesh": -3.35, "parting_O3–H4_Å": 2.81, "bonded": "O to 1 Rh; O to 3 Rh; H to 3 Rh"}}, "at_the_top": {"bonds_to_the_slab_Å": {"O3–Rh(s)": [2.08], "H4–Rh(s)": [1.72]}, "own_bonds_Å": {"O1–H2": 1.0, "O1–O3": 1.48}, "bader_charge_e": -0.36, "bader_charges_e": {"O1": -0.58, "H2": 0.5, "O3": -0.43, "H4": 0.16}, "work_function_eV": {"the_layer_alone": 4.02, "with_it": 4.31}, "wavenumbers_cm-1": "631i 75 90 220 228 263 388 587 726 951 1300 3151", "to_the_nearest_spectators_Å": ["H4–H(l) 2.53", "O1–H(l) 2.58", "H2–H(l) 2.82"], "structure_Å": "O1 0.00 0.00 2.66; H2 0.16 -0.63 1.90; O3 -0.25 1.26 1.94; H4 -1.56 1.28 1.26; Rh(s) 0.13 1.14 -0.11; Rh(s) -2.58 1.15 -0.12; H(l) -2.78 -0.60 2.46; H(l) 2.40 0.90 2.45; H(l) 1.70 -2.92 2.46"}}, "notes": ["OOH* has no energy on this layer, as no state was found in which both stay whole, with no bond between them that would count as another species.", "Some of the clean face's values are from a cell of another width.", "The clean face's top is no saddle.", "Past the top further bonds part, to give OH* + H* + O*, so the path doesn't end at the equation's products."], "doubts": ["The barrier to getting through the layer from the gas has no estimate here, and may be what limits this step."], "run_times": ["a search for a fragment's layers with the learned potential PET-MAD (160 atoms): 1,438 s on 16 vCPUs (AMD EPYC).", "anneals by molecular dynamics, and relaxations with a learned potential, and not DFT (130 atoms): 100 s on one shared H100.", "relaxations with a learned potential, and not DFT (130 atoms): 1 s on one shared H100.", "rev-vdW-DF2 relaxation of a slab in our DFT code, 4 runs (130 atoms): 118 to 147 s each on 16 vCPUs (AMD EPYC).", "rev-vdW-DF2 single point on a slab in our DFT code, with a search for lower electronic states, 4 runs (130 to 134 atoms): 82 to 1,542 s each on 16 vCPUs (AMD EPYC, Intel Xeon).", "a search for a fragment's poses with the learned potential PET-MAD (104 atoms): 312 s on 16 vCPUs (Intel Xeon).", "a search for a step's saddles with the learned potential PET-MAD, 2 runs (104 to 134 atoms): 1,473 to 2,333 s each on 16 vCPUs (AMD EPYC, Intel Xeon).", "a search for a fragment's poses among spectators with the learned potential PET-MAD (134 atoms): 523 s on 16 vCPUs (AMD EPYC).", "rev-vdW-DF2 search for a saddle and its ends in our DFT code, with the learned potential PET-MAD choosing the steps (134 atoms): 3,841 s on 16 vCPUs (AMD EPYC).", "r²SCAN+rVV10 single point on a slab in our DFT code, with a search for lower electronic states, 2 runs (130 to 134 atoms): 327 to 442 s each on 16 vCPUs (AMD EPYC).", "optB88-vdW single point on a slab in our DFT code, with a search for lower electronic states, 2 runs (130 to 134 atoms): 140 to 189 s each on 16 vCPUs (AMD EPYC).", "RPBE single point on a slab in our DFT code, with a search for lower electronic states, 2 runs (130 to 134 atoms): 121 to 123 s each on 16 vCPUs (AMD EPYC, Intel Xeon).", "rev-vdW-DF2 force constants of an adsorbate by finite differences in our DFT code (134 atoms): 1,412 s on 16 vCPUs (Intel Xeon)."]}